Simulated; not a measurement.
{"formula": "Sr2MgAs2", "space_group": "Cmc2_1", "property": "point defect", "of": {"defect": "Pm on Sr's site", "site": ["Sr", "4a", 0, 0.0366, 0]}, "method": {"name": "r²SCAN+rVV10 supercell at one k-point, searched from several starting structures in PBEsol, corrected for its size, and set against HSE06's band edges, with the 4f electrons of Pm held in the core, as many as Pm³⁺ has", "program": "VASP 6.6.1, with our DFT code for the band edges and the permittivity, and pydefect 0.10.1 for the correction", "known_error": "This sort of defect wasn't checked systematically, but donors' levels deeper than 0.1 eV were 0.4 eV from measured ones on average, and anion vacancies' 0.6 eV; any level at which the 4f shell of Pm gains or loses an electron is missing, and so is any charge that needs one; formation energies were 0.5 eV off for Schottky and Frenkel pairs, nearly all in halides, and a like calculation of neutral oxygen vacancies was 0.8 eV off."}, "notes": ["Charges from +1 to −1 were calculated, in a supercell of 50 atoms whose images lie 11.6 Å apart. There, at one mean-value k-point, away from Γ, VASP relaxed twelve defect structures with PBEsol, and then, with r²SCAN+rVV10, the best at each charge that the defect held. A relaxation stops, often at its first step in the second functional, once it is predicted to gain under 4 meV more in the first or 8 meV in the second, and that gain is counted. One that runs out of steps may have up to 50 meV left. The size correction (after Kumagai and Oba) uses a static permittivity of 13.5 to 14.2 by axis. Of two sites it is on the one that is lowest at a charge of +1, by 0.31 eV in PBEsol. Its other charges were started only there, and on another site its levels may differ.", "The 4f electrons of Pm are held in the core, so any band edge, level or trapping that they would bring is left out.", "Only the nearest neighbours are listed, so longer bonds may be left out.", "The remaining notes are on the crystal's structure and ground state.", "The gap in r²SCAN+rVV10 is typically 20 to 30% too narrow, by our tests."], "caution": "Some of these results are doubtful; see the notes after them.", "values": {"host_band_gap_eV": 1.85, "stable_charges": [1, 0], "transition_levels": [{"charges": "+1/0", "above_valence_band_eV": 1.82, "below_conduction_band_eV": 0.03, "kind": "shallow donor"}], "formation_energy_with_fermi_level_at_valence_band_top_eV": {"+1": -0.74, "0": 1.08}, "formation_energy_with_fermi_level_in_mid_gap_eV": 0.18, "growth_for_these_energies": {"favours_the_defect": "most", "chemical_potentials_from_elements_at_0_K_eV": {"Pm": -0.93, "Sr": -0.5}, "in_equilibrium_with": ["elemental Mg", "solid PmAs (structure by analogy)"]}}, "structure": {"cell": {"a": 4.438, "b": 16.758, "c": 7.66}, "sites": [["Sr", "4a", 0, 0.0366, 0], ["Sr", "4a", 0, 0.2037, 0.3339], ["Mg", "4a", 0, 0.405, 0.1493], ["As", "4a", 0, 0.1713, 0.7329], ["As", "4a", 0, 0.44, 0.7966]], "relaxed_in": "r²SCAN+rVV10", "starting_structure": "a calculated one, made by putting other elements into a structure from the Materials Project or the Crystallography Open Database and relaxing it with the learned potential PET-OMat"}, "ground_state": {"method": "r²SCAN+rVV10", "program": "our DFT code", "energy_above_hull_meV_per_atom": 0, "magnetic_order": "none"}, "notes_on_the_results": {"notes": ["Aligned by the mean electrostatic potential, HSE06's valence-band top lies 0.23 eV below r²SCAN+rVV10's, and its conduction-band bottom 0.07 eV above r²SCAN+rVV10's, whose gap is 1.54 eV with the supercell's settings. Unless it is said below, a deep level stays put while those edges move, so its depth changes by that edge's shift.", "The level (+1/0) is shallow: no deeper state of its electron was found by a search that began in PBEsol, and a hydrogen-like model with a calculated band mass of 0.37 free-electron masses binds it by roughly 0.026 eV.", "At a charge of +1, it has 5 As at 2.90 to 3.13 Å and 4 Mg at 3.32 to 3.62 Å, where Sr had 5 As at 3.05 to 3.20 Å and 4 Mg at 3.33 to 3.62 Å.", "With the Fermi level at the valence-band top, the formation energy is 3.37 eV at a charge of −1. By these runs that charge is never stable, and in a larger cell the defect may not keep it.", "With the Fermi level less than 0.74 eV above the valence-band top its energy is below zero, so it would form until it had pushed the Fermi level back."]}, "run_times": {"this_property": ["Our DFT code, r²SCAN single point, 2 runs (10 atoms): 8 s (45 k-points) and 20 s (160 k-points) on 4 vCPUs (AMD EPYC).", "Our DFT code, r²SCAN single point with band energies, 3 runs (10 atoms): from 11 s (45 k-points, bands at 9 k-points) to 27 s (45 k-points, bands at 62 k-points) on 4 vCPUs (AMD EPYC), summing to 53 s.", "Our DFT code, HSE06 single point with band energies (10 atoms, 45 k-points, bands at 3 k-points): 84 s on 16 vCPUs (AMD EPYC).", "Our DFT code, r²SCAN DFPT Γ-point phonons, permittivity and Born charges with their ground state (10 atoms, 48 k-points, 324-point k-mesh for the density and further k-points of its own for the field's response): 1.7 min on 16 vCPUs (AMD EPYC).", "pydefect, finite-size charge corrections, 14 runs: 2 to 3 s each on 4 vCPUs, summing to 30 s.", "Its runs, timed or not, include those on the perfect crystal, and any on an element, but not those behind its hull of competing phases."]}}